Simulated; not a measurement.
{"formula": "Zr5Sn3S", "space_group": "P6_3/mcm", "property": "orbital make-up of the electronic states", "method": {"name": "r²SCAN, with Löwdin's projections of the states", "program": "our DFT code", "known_error": "In our tests on 61 crystals, our DFT code and VASP agreed within 0.05 eV on a centre and 1 point on a share nine times in ten, but another choice of orbitals often changes a share by 10 to 60% of itself, and typically moves a centre by 0.1 eV, or by 0.3 for an early metal's d and 0.7 for a metal's p."}, "notes": ["Our DFT code projects the states on free atoms' orbitals, made orthogonal by Löwdin's method, and our own script averages over energy, so counts and shares are approximate.", "A shell's centre is the mean energy of the middle 80% of its filled states, over all its element's atoms, and its marks are the means around their 10% and 90% points. Its count includes its share of the bonds, so a formally empty shell has one too.", "Energies are from the Fermi level, and states are counted down to −17 eV. A shell may have gaps between its marks, so its centre is a mean and needn't be a level. Weight in a distant band can pull a mark far out, and the centre too.", "Densities of states are of both spins, and are converged to about 5%, except beside narrow peaks and in dips. Those at the Fermi level are averaged over about 0.1 eV, so beside a steep edge they take in its tail.", "The rest of the states lies in shells that aren't named, such as most elements' outer s, or in no orbital, as between the atoms. Most metals' empty p shells aren't projected on, so their neighbours' counts and shares take in part of that weight.", "These states are calculated without spin–orbit coupling, which would split Sn 5p."], "values": {"filled_shells": {"Zr 4d": {"electrons_per_atom": 3.1, "centre_eV": -2.18, "lower_mark_eV": -6.4, "upper_mark_eV": -0.4}, "Sn 5s": {"electrons_per_atom": 1.3, "centre_eV": -8.03, "lower_mark_eV": -9.2, "upper_mark_eV": -5.4}, "Sn 5p": {"electrons_per_atom": 3.0, "centre_eV": -2.81, "lower_mark_eV": -5.0, "upper_mark_eV": -1.4}, "S 3p": {"electrons_per_atom": 4.5, "centre_eV": -5.68, "lower_mark_eV": -7.3, "upper_mark_eV": -3.1}}, "states_at_the_fermi_level_per_eV_per_atom": 0.4, "mean_states_per_eV_per_atom_in_ranges_from_the_fermi_level": {"−1.5 to 0 eV": 0.58, "−0.3 to 0 eV": 0.35, "0 to 0.3 eV": 0.44, "0 to 1.5 eV": 0.58}, "shares_at_the_fermi_level_percent": {"Zr 4d": 88, "Sn 5p": 5, "S 3p": 2, "the rest": 5}, "states_at_the_fermi_level_per_eV_per_atom_of_its_element": {"Zr 4d": 0.64, "Sn 5s": 0.003, "Sn 5p": 0.066, "S 3p": 0.057}}, "structure": {"cell": {"a": 8.556, "c": 5.989}, "sites": [["Zr", "4d", "1/3", "2/3", 0], ["Zr", "6g", 0.2522, 0, 0.25], ["Sn", "6g", 0.6004, 0, 0.25], ["S", "2b", 0, 0, 0]], "relaxed_in": "r²SCAN", "starting_structure": "a calculated one from the Materials Project"}, "ground_state": {"method": "r²SCAN", "program": "our DFT code", "energy_above_hull_meV_per_atom": 0, "magnetic_order": "none"}, "notes_on_the_results": {"notes": ["Within 1.5 eV of the Fermi level the density of states, per eV and atom and averaged over about 0.1 eV, is highest (1.10) at the upper end of that range. Within 1.5 eV of the Fermi level it is lowest (0.31) at −0.20 eV."]}, "run_times": {"this_property": ["Our DFT code, r²SCAN single point with density of states (18 atoms, 150 k-points, 891-point k-mesh for the density of states): 25 s on 16 vCPUs (AMD EPYC)."]}}